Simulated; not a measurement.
{"formula": "Cs2Np2VSe6", "space_group": "C2/m", "property": "magnetic ground state among collinear orders", "method": {"name": "r²SCAN+rVV10", "program": "dft", "known_error": "On compounds of Ce, Yb and the actinides in our tests, it told rightly whether a magnet has a net moment or is an antiferromagnet in 29 of 41, and gave moments to 30 of 43 that have no magnetic order."}, "notes": ["The moments are spins alone, and a site's is that within a sphere whose radius is about 0.4 of its atom's shortest bond.", "A label such as Se1 counts that element's sites, in the structure's order.", "The values with spin–orbit coupling rest on a further run, with no atom moved and the spins started along c. All the others leave it out. A small change in an actinide's spin doesn't show that the coupling matters little.", "A partly filled 5f shell has several states in r²SCAN, and a calculation can end in one that is up to 0.1 eV per atom above the lowest, with another gap and another ranking of the magnetic orders.", "The moments on neptunium are the spins alone, without the orbital moment, which opposes the spin and is usually as large or larger. The real moments on neptunium, and their order, may be quite different, or they may vanish.", "r²SCAN puts the filled 5f levels of neptunium too high and the empty ones too low, so the real gap may be much wider than r²SCAN's."], "caution": "Some of these results are doubtful; see the notes after them.", "structure": {"cell": {"a": 7.016, "b": 12.035, "c": 8.832, "beta": 105.71}, "sites": [["Cs", "4g", 0, 0.1693, 0], ["Np", "4h", 0, 0.3326, 0.5], ["V", "2c", 0, 0, 0.5], ["Se", "4i", 0.2558, 0, 0.3208], ["Se", "8j", 0.2221, 0.1577, 0.6812]], "relaxed_in": "r²SCAN+rVV10", "starting_structure": "a calculated one from the Alexandria database"}, "values": {"magnetic_order": "ferromagnetic", "kind_of_order_is_decided_in_this_method": false, "net_moment_μB_per_formula_unit": 9.0, "magnetisation_T": 0.29, "site_moments_μB": {"Np": 3.2, "V": 2.33, "Se1": -0.08, "Se2": -0.08}, "with_spin_orbit": {"sizes_of_spin_moments_μB": {"Np": 3.02, "V": 2.35}, "net_spin_moment_μB_per_formula_unit": 8.75}, "without_it_on_the_same_k_points": {"sizes_of_spin_moments_μB": {"Np": 3.2, "V": 2.33}, "net_spin_moment_μB_per_formula_unit": 9.0}, "list_of_orders": [{"order": "parallel spins", "energy_meV_per_magnetic_atom": 0}, {"order": "spins opposed in none of the Np–V pairs at 4.00 Å, none of the Np–Np pairs at 4.03 Å and all at 8.80 Å", "energy_meV_per_magnetic_atom": 0.0}, {"order": "spins opposed in half of the Np–V pairs at 4.00 Å, 1/3 of the Np–Np pairs at 4.03 Å and 1/4 at 8.80 Å", "energy_meV_per_magnetic_atom": 25}, {"order": "spins opposed in all of the Np–V pairs at 4.00 Å, 2/3 of the Np–Np pairs at 4.03 Å and all at 8.80 Å", "energy_meV_per_magnetic_atom": 26}, {"order": "Np opposed to V (spins opposed in all of the Np–V pairs at 4.00 Å, none of the Np–Np pairs at 4.03 Å and none at 8.80 Å)", "energy_meV_per_magnetic_atom": 83}]}, "ground_state": {"method": "r²SCAN+rVV10", "program": "dft", "energy_above_hull_meV_per_atom": 39}, "notes_on_the_results": {"notes": ["By their coarse meshes of k-points, the list's energies can be several meV off.", "The magnetic order is undecided, since the lowest states are too close to rank with confidence. One of them has opposed spins and no net moment, and the values are for another.", "This is the lowest state found from 12 collinear starts. The list's distances and energies, per Np or V atom, are from rougher runs with fewer k-points, on the structure relaxed from parallel spins. With the full k-points, and relaxed only where that promised a gain, the best other state lies 0.1 meV per Np or V atom higher. The list leaves out further states, from +26 up."]}}